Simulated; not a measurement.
{"compound": "C19H46N3SbSi3", "formula": "C19H46N3SbSi3", "g_per_mol": 522.6, "smiles": "CC(C)(C)[N]1[Sb]2[N](C(C)(C)C)[Si](C)(C)C([Si]1(C)C)[Si](C)(C)[N]2C(C)(C)C", "crystal": "The start is a measured structure (at 293 K, Mark R. Mason et al., 2000, doi:10.1021/ic991462k; COD 4321292). As it's used here, it's in P2_1/c and is made of molecules, with 4 C19H46N3SbSi3 in a primitive cell.", "method": "Plane-wave PAW DFT in VASP 6.6.1, at 520 eV, without spin–orbit coupling. rev-vdW-DF2 relaxed the crystal, with its cell and in its starting symmetry unless a mode at Γ proved clearly unstable, and the free molecule. r²SCAN-D4, r²SCAN+rVV10 and, in all but the dearest crystals, PBE0-D4 are single points on those structures. The compound is taken to stay this crystal and to evaporate whole: melting, other crystal forms, the loss of a ligand and decomposition weren't calculated, so a value doesn't show that it can be sublimed. Each molecule is in a cube that keeps it over 9 Å from its images, with a dipole correction. The crystal's k-mesh is 2×2×1 for its energies, in a primitive cell of 10.8×11.0×21.6 Å, and repeats over at least 10.5 Å for its relaxation. PBE0's exact exchange is cut off at 7 Å in both phases. No larger or smaller molecule was tried in the vapour. Its vibrations weren't calculated, so it has no vapour pressure, and the crystal's stability is untested.", "known_errors": ["In a check against measurements, rev-vdW-DF2 met our marks for enthalpies and temperatures, but missed our mark for changes between like compounds. They're mostly halides, carbonyls, cyclopentadienyls and β-diketonates, with no amide or alkoxide. Some vibrations, single points and gases' shapes were redone after its first scores.", "On 69 measured crystals the enthalpy's mean error was 13% in rev-vdW-DF2, 13% in r²SCAN-D4, 19% in r²SCAN+rVV10 and 11% in PBE0-D4, with biases of +8%, +3%, +17% and +3%. Part of that is the measurements', as two of one compound differ by 13% on average, in the 39 that have several. In rev-vdW-DF2 the change between 92 like pairs was off by 14 kJ/mol (81% of its mean size), with the right sign in 40 of the 53 changes of 10 kJ/mol or more.", "On 29, the kelvins at which a measured pressure is reached were off by 8%, 12%, 8% and 12%, in that order of methods, and the pressures by a mean 1.0, 1.6, 1.0 and 1.7 powers of ten. For the 16 metal-organics, hypothetical packings included, log10 of the calculated pressure over the measured one averaged +1.2, +1.9, +0.1 and +2.4, and 9 M(acac)3's entropies of sublimation were 12 to 20% too high, which r²SCAN+rVV10's high enthalpies offset.", "Hypothetical packings were off by 24% in 25 enthalpies and 15% in 6 temperatures, in rev-vdW-DF2. The worst temperature, ZrBr4's, was off by -44%.", "A second DFT program, our DFT code, repeated 44 early crystals' static energies on the same structures. It differed by a mean 1.5% in r²SCAN+rVV10, but was always lower in rev-vdW-DF2: by 4 to 7% for compounds with carbon, and by up to 18% for halides.", "In small crystals, 680 eV (six tested) or finer grids (five) moved the static energies by 0.6% at most. Another 3 Å on the least vacuum and the mesh's least repeat (eleven) moved them by up to 0.3%, or 2% in SbI3. A larger cell for the vibrations moved six crystals' entropies by up to 1.6%, and their lowest optical modes by up to 7%, but in 39 whose first cell had forces of over 0.04 eV/Å it moved the entropy by up to 6%, and in 17 of those a low mode by 10 to 58%. ", "For a random 30 early molecules of over 35 atoms, a longer search of the gas's shapes, from another seed, gained at most 0.6 kJ/mol (0.3% of the static energy). "], "spin": {"net_unpaired_electrons": "0", "about": "No other spin of the crystal's own molecule was calculated."}, "sublimation": [{"change": "C19H46N3SbSi3, crystal → C19H46N3SbSi3, gas", "static_energy_kJ_per_mol": {"rev-vdW-DF2": 141.0, "r²SCAN-D4": 122.6, "r²SCAN+rVV10": 142.7, "PBE0-D4": 117.3, "range": "25.4 kJ/mol, 19% of their mean size"}, "enthalpy_at_298_K_kJ_per_mol_guessed_as_2RT_less": {"rev-vdW-DF2": 136.0, "r²SCAN-D4": 117.7, "r²SCAN+rVV10": 137.8, "PBE0-D4": 112.4, "range": "25.4 kJ/mol, 20% of their mean size"}}], "parts_of_the_first_static_energy_kJ_per_mol": {"parting_the_rigid_molecules_in_rev-vdW-DF2": 145.3, "their_relaxing_in_the_gas_in_rev-vdW-DF2": -4.3, "the_D4_term_of_r²SCAN-D4": 90.7, "the_D4_term_of_PBE0-D4": 138.1}, "in_rev-vdW-DF2": {"mean_bonds_Å": {"measured": {"Sb–N": 2.055, "Si–N": 1.731, "Si–C": 1.877}, "relaxed_crystal": {"Sb–N": 2.093, "Si–N": 1.748, "Si–C": 1.892}, "gas": {"Sb–N": 2.092, "Si–N": 1.75, "Si–C": 1.892}}, "crystal": {"density_g_per_cm3": 1.365, "short_contacts_between_molecules_Å": {"H···H": 2.14, "C···H": 2.74, "Si···H": 3.5}, "space_group": "P2_1/c", "hall_symbol": "-P 2ybc", "cell_Å_and_degrees": [11.032, 10.814, 21.649, 90.0, 100.059, 90.0], "fractional_sites": "Sb 0.6546 0.6256 0.5804; Si 0.7049 0.8440 0.6847; Si 0.8838 0.8186 0.5870; Si 0.8911 0.6217 0.6946; N 0.5988 0.7856 0.6220; N 0.8017 0.7001 0.5433; N 0.7563 0.5448 0.6609; C 0.4046 0.7964 0.5442; C 0.4308 0.9283 0.6391; C 0.4044 0.7001 0.6501; C 0.7671 0.5519 0.4542; C 0.9050 0.7314 0.4512; C 0.6782 0.7666 0.4407; C 0.7843 0.3382 0.6130; C 0.8009 0.3609 0.7293; C 0.5977 0.3827 0.6613; C 0.4625 0.8012 0.6143; C 0.7872 0.6882 0.4737; C 0.7357 0.4090 0.6654; C 0.6746 0.7928 0.7641; C 0.7078 0.0192 0.6892; C 0.0554 0.8187 0.5862; C 0.8309 0.9784 0.5586; C 0.9286 0.6157 0.7836; C 0.0321 0.5553 0.6677; C 0.8589 0.7873 0.6696; H 0.4461 0.8678 0.5180; H 0.3046 0.8125 0.5378; H 0.4185 0.7055 0.5233; H 0.4704 0.0035 0.6147; H 0.4641 0.9377 0.6899; H 0.3300 0.9402 0.6309; H 0.4434 0.7033 0.7006; H 0.4221 0.6072 0.6325; H 0.3038 0.7120 0.6444; H 0.6802 0.5151 0.4655; H 0.8435 0.4944 0.4784; H 0.7625 0.5416 0.4031; H 0.9857 0.6788 0.4745; H 0.9228 0.8307 0.4598; H 0.8953 0.7165 0.4002; H 0.5910 0.7355 0.4541; H 0.6678 0.7598 0.3893; H 0.6914 0.8645 0.4542; H 0.8835 0.3548 0.6154; H 0.7367 0.3682 0.5663; H 0.7694 0.2378 0.6166; H 0.7683 0.4103 0.7678; H 0.9014 0.3717 0.7349; H 0.7814 0.2616 0.7336; H 0.5617 0.4376 0.6970; H 0.5817 0.2838 0.6693; H 0.5441 0.4067 0.6149; H 0.6629 0.6920 0.7669; H 0.5908 0.8374 0.7746; H 0.7515 0.8214 0.8011; H 0.6766 0.0630 0.6434; H 0.8026 0.0508 0.7067; H 0.6494 0.0534 0.7221; H 0.0771 0.8714 0.5460; H 0.0942 0.7254 0.5845; H 0.1032 0.8642 0.6294; H 0.7309 0.9903 0.5553; H 0.8530 0.9946 0.5115; H 0.8784 0.0508 0.5898; H 0.8467 0.6148 0.8061; H 0.9838 0.6978 0.8010; H 0.9844 0.5338 0.8001; H 0.0175 0.5466 0.6162; H 0.1144 0.6130 0.6828; H 0.0530 0.4623 0.6879; H 0.9284 0.8439 0.7004"}, "gas": {"C19H46N3SbSi3": {"search": "The learned potential OrbMol-v2 relaxed 32 shaken starts, with any groups turned, and no other isomer tried. DFT relaxed the shape that it has in the crystal's start, and the potential's lowest. They ended within 0.3 kJ/mol.", "dipole_D": 1.44, "structure_Å": "Sb -1.031 -0.322 -0.378; Si 2.182 -0.659 -0.706; Si 0.984 -0.192 2.165; Si 1.017 2.157 0.073; N 0.643 -1.477 -0.868; N -0.698 -0.174 1.682; N -0.277 1.548 -0.936; C -0.702 -3.545 -1.124; C 1.612 -3.462 -2.007; C -0.174 -2.140 -3.143; C -3.093 0.252 2.166; C -1.556 -0.374 4.006; C -2.188 -2.091 2.309; C -2.495 2.715 -0.946; C -0.554 3.680 -2.182; C -1.613 1.604 -3.024; C 0.346 -2.624 -1.775; C -1.859 -0.600 2.518; C -1.224 2.369 -1.746; C 2.744 0.131 -2.330; C 3.643 -1.744 -0.179; C 1.416 0.844 3.692; C 1.584 -1.934 2.594; C 2.327 3.207 -0.805; C 0.374 3.272 1.460; C 1.860 0.581 0.682; H -0.351 -3.882 -0.136; H -0.887 -4.429 -1.755; H -1.667 -3.030 -0.990; H 2.021 -3.833 -1.056; H 2.393 -2.886 -2.526; H 1.367 -4.330 -2.639; H 0.556 -1.466 -3.618; H -1.124 -1.591 -3.035; H -0.357 -2.990 -3.821; H -3.416 0.088 1.125; H -2.866 1.322 2.292; H -3.943 -0.009 2.817; H -1.317 0.681 4.206; H -0.717 -0.997 4.350; H -2.439 -0.647 4.606; H -2.482 -2.290 1.265; H -3.023 -2.407 2.955; H -1.311 -2.716 2.540; H -2.236 3.248 -0.018; H -3.050 1.803 -0.670; H -3.175 3.351 -1.537; H 0.361 3.485 -2.760; H -0.297 4.313 -1.319; H -1.248 4.253 -2.817; H -0.712 1.334 -3.595; H -2.265 2.222 -3.663; H -2.165 0.679 -2.792; H 1.969 0.789 -2.750; H 2.964 -0.654 -3.073; H 3.668 0.717 -2.196; H 3.382 -2.500 0.574; H 4.413 -1.087 0.262; H 4.106 -2.257 -1.036; H 1.233 0.295 4.628; H 0.878 1.800 3.743; H 2.496 1.072 3.654; H 1.381 -2.644 1.778; H 1.069 -2.298 3.498; H 2.666 -1.947 2.810; H 2.588 2.839 -1.807; H 3.246 3.187 -0.194; H 2.019 4.259 -0.895; H -0.410 2.773 2.049; H 1.185 3.578 2.142; H -0.055 4.194 1.033; H 2.859 0.893 1.048"}}}, "run_times": ["r²SCAN single point on a molecule, to choose its spin, in VASP (72 atoms): 53 s on 32 vCPUs (AMD EPYC).", "rev-vdW-DF2 relaxation of a crystal and its cell in VASP (288 atoms): 1,062 s on 32 vCPUs (AMD EPYC).", "single points on a crystal, up to r²SCAN+rVV10, in VASP (288 atoms): 663 s on 32 vCPUs (AMD EPYC).", "single points on a crystal, up to PBE0, in VASP (288 atoms): 5,920 s on 32 vCPUs (AMD EPYC).", "rev-vdW-DF2 single point on a molecule in its crystal's shape, in VASP (72 atoms): 119 s on 32 vCPUs (AMD EPYC).", "a search of a molecule's shapes, with the learned potential OrbMol-v2 (72 atoms): 169 s on 8 vCPUs (AMD EPYC).", "rev-vdW-DF2 relaxation of a molecule in VASP, 2 runs (72 atoms): 371 to 473 s each on 32 vCPUs (AMD EPYC).", "single points on a molecule, up to r²SCAN+rVV10, in VASP (72 atoms): 407 s on 32 vCPUs (AMD EPYC).", "single points on a molecule, up to PBE0, in VASP (72 atoms): 237 s on 32 vCPUs (AMD EPYC)."]}